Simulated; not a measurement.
{"formula": "KLi6TaO6", "space_group": "R-3m", "property": "phonon spectrum", "method": {"name": "harmonic phonons by finite displacements in r²SCAN", "program": "The DFT code for the forces and phonopy 4.13 for the interpolation, with our own scripts for the force constants and sums", "known_error": "In our tests of r²SCAN on insulators without moments, the highest optical frequency at Γ, without any longitudinal shift, was typically 1.3% from the measured one (91 crystals) and the entropy at 298 K 1.2% (62), with nine in ten within about 6 and 4%, but one soft polar mode was 30% too low."}, "notes": ["The force constants are from frozen waves at 6 distinct wavevectors, on a superlattice that is at least 13 Å across.", "The LO–TO splitting is from Born charges and ε∞ found by perturbation theory with r²SCAN.", "The optical frequencies at Γ are without the shift of the longitudinal modes.", "The sums over the modes are given whether or not the crystal survives to each temperature, and leave out anharmonicity and thermal expansion.", "An instability between the calculated wavevectors could be missed, as could a weak one to a uniform strain.", "The Debye temperature is that of a Debye spectrum with the same mean frequency, and can lie far from the usual one, which rests on the sound waves.", "The dispersion's lines are in the reciprocal axes of the conventional cell, and run from Γ up to the wave that doubles the primitive cell. A point with * is interpolated, which is least sure for the lowest branches, and can make a real mode imaginary. At ζ = 0 the longitudinal modes have their shift for that direction.", "Wavevectors q are in the reciprocal axes of the conventional cell. After ≡ comes the shortest equivalent one.", "The values leave out spin–orbit coupling.", "The remaining notes are on the crystal's structure and ground state.", "In a wide-gap oxide of Ti, V, Nb, Ta, Mo or W, the gap in r²SCAN is typically 0 to 15% below the measured edge of absorption, by our tests."], "values": {"has_imaginary_modes": false, "highest_frequency_cm-1": 783, "optical_frequencies_at_gamma_cm-1": [103, 117, 117, 138, 229, 266, 266, 289, 289, 336, 336, 364, 386, 394, 394, 399, 400, 400, 421, 432, 443, 465, 468, 468, 501, 501, 519, 536, 536, 537, 537, 559, 565, 565, 596, 596, 626, 626, 734], "highest_longitudinal_frequency_at_gamma_cm-1": 744, "frequencies_at_zone_boundary_cm-1": {"q = (1/2, 0, 1/2)": [64, 100, 106, 108, 138, 141, 209, 219, 256, 259, 288, 300, 315, 336, 355, 367, 379, 391, 409, 414, 423, 433, 442, 451, 458, 461, 466, 483, 491, 515, 522, 537, 545, 559, 564, 568, 612, 612, 630, 650, 706, 756], "q = (0, 1/2, 1) ≡ (1/2, 1/2, 0)": [87, 105, 116, 123, 134, 141, 172, 253, 267, 269, 269, 271, 321, 330, 332, 363, 367, 388, 391, 416, 425, 430, 433, 460, 461, 461, 500, 509, 513, 519, 531, 539, 545, 547, 553, 558, 594, 599, 654, 657, 681, 773], "q = (0, 0, 3/2) ≡ (0, 1, 1/2)": [115, 118, 118, 121, 124, 124, 218, 218, 241, 241, 261, 322, 322, 332, 353, 353, 367, 368, 416, 421, 423, 423, 450, 450, 455, 455, 458, 458, 507, 517, 517, 547, 550, 550, 585, 585, 591, 606, 646, 646, 671, 766]}, "dispersion_cm-1": {"(ζ, 0, 0)": {"ζ = 0": [0, 0, 0, 103, 117, 124, 138, 229, 266, 266, 289, 322, 336, 352, 364, 386, 394, 399, 400, 400, 401, 421, 432, 443, 465, 468, 468, 501, 519, 536, 536, 537, 537, 559, 565, 565, 594, 596, 626, 626, 734, 744], "ζ = 3/4*": [88, 94, 121, 122, 129, 138, 193, 235, 245, 263, 269, 276, 327, 342, 354, 362, 374, 395, 395, 400, 422, 429, 442, 446, 454, 473, 500, 505, 512, 525, 529, 534, 542, 548, 552, 572, 584, 598, 648, 656, 689, 776], "ζ = 3/2": [87, 105, 116, 123, 134, 141, 172, 253, 267, 269, 269, 271, 321, 330, 332, 363, 367, 388, 391, 416, 425, 430, 433, 460, 461, 461, 500, 509, 513, 519, 531, 539, 545, 547, 553, 558, 594, 599, 654, 657, 681, 773]}, "(ζ, ζ, 0)": {"ζ = 0": [0, 0, 0, 103, 117, 124, 138, 229, 266, 266, 289, 322, 336, 352, 364, 386, 394, 399, 400, 400, 401, 421, 432, 443, 465, 468, 468, 501, 519, 536, 536, 537, 537, 559, 565, 565, 594, 596, 626, 626, 734, 744], "ζ = 1/3*": [75, 89, 112, 123, 127, 132, 191, 224, 266, 270, 278, 280, 317, 333, 354, 366, 375, 385, 388, 413, 427, 431, 431, 444, 463, 469, 502, 504, 511, 525, 536, 538, 543, 550, 554, 562, 592, 596, 644, 651, 695, 766], "ζ = 1/2": [87, 105, 116, 123, 134, 141, 172, 253, 267, 269, 269, 271, 321, 330, 332, 363, 367, 388, 391, 416, 425, 430, 433, 460, 461, 461, 500, 509, 513, 519, 531, 539, 545, 547, 553, 558, 594, 599, 654, 657, 681, 773]}, "(0, 0, ζ)": {"ζ = 0": [0, 0, 0, 117, 117, 117, 138, 241, 266, 266, 289, 289, 336, 336, 364, 386, 394, 394, 399, 400, 400, 421, 432, 465, 468, 468, 483, 501, 501, 536, 536, 537, 537, 559, 565, 565, 596, 596, 626, 626, 734, 743], "ζ = 3/4": [97, 97, 99, 120, 120, 146, 204, 215, 215, 293, 293, 307, 307, 334, 357, 389, 389, 391, 405, 408, 408, 437, 437, 454, 454, 457, 472, 491, 504, 518, 518, 540, 540, 558, 558, 580, 597, 597, 650, 650, 703, 774], "ζ = 3/2": [115, 118, 118, 121, 124, 124, 218, 218, 241, 241, 261, 322, 322, 332, 353, 353, 367, 368, 416, 421, 423, 423, 450, 450, 455, 455, 458, 458, 507, 517, 517, 547, 550, 550, 585, 585, 591, 606, 646, 646, 671, 766]}}, "density_of_states": {"bin_width_cm-1": 40, "percent_of_modes": [0, 1, 7, 6, 1, 3, 5, 6, 5, 9, 9, 9, 9, 11, 6, 4, 4, 2, 1, 1]}, "mean_frequency_cm-1": 405, "mean_frequency_by_element_cm-1": {"K": 126, "Li": 472, "Ta": 170, "O": 425}, "debye_temperature_of_the_mean_frequency_K": 778, "widest_gap_cm-1": 9, "branch_groups": [{"branches": 40, "range_cm-1": [0, 659], "kinetic_energy_percent": {"Li": 44, "O": 42}}, {"branches": 1, "range_cm-1": [666, 734], "kinetic_energy_percent": {"O": 62, "Li": 34}}, {"branches": 1, "range_cm-1": [743, 783], "kinetic_energy_percent": {"O": 77, "Li": 23}}], "zero_point_energy_meV_per_atom": 75.4, "vibrational_free_energy_meV_per_atom": {"50 K": 75, "100 K": 74, "200 K": 68, "298 K": 55, "600 K": -18, "1000 K": -170}, "vibrational_entropy_J_per_K_mol_atoms": {"50 K": 0.8, "100 K": 3.1, "200 K": 9.3, "298 K": 15.6, "600 K": 30.1, "1000 K": 42.1}, "isochoric_heat_capacity_J_per_K_mol_atoms": {"50 K": 1.9, "100 K": 5.4, "200 K": 13.2, "298 K": 17.9, "600 K": 22.8, "1000 K": 24.1}, "isochoric_specific_heat_at_298_K_J_per_g_K": 0.702, "mean_on_site_force_constant_N_per_m": {"K": 46, "Li": 97, "Ta": 494, "O": 194}, "rms_displacement_along_one_axis_at_298_K_Å": {"K": 0.122, "Li": 0.097, "Ta": 0.061, "O": 0.08}, "rms_displacement_along_one_axis_at_0_K_Å": {"K": 0.061, "Li": 0.076, "Ta": 0.028, "O": 0.055}, "rms_displacement_by_axis_at_298_K_Å": {"K": {"c": 0.135, "perpendicular to c": 0.115}, "Li": {"c": 0.092, "perpendicular to c": 0.099}, "Ta": {"c": 0.057, "perpendicular to c": 0.063}, "O": {"c": 0.077, "perpendicular to c": 0.081}}}, "structure": {"cell": {"a": 8.191, "c": 7.188}, "sites": [["K", "3a", 0, 0, 0], ["Li", "18g", 0.3441, 0, 0.5], ["Ta", "3b", 0, 0, 0.5], ["O", "18h", 0.1187, 0.8813, 0.6531]], "relaxed_in": "r²SCAN", "starting_structure": "a calculated one from the Materials Project"}, "ground_state": {"method": "r²SCAN", "program": "dft", "energy_above_hull_meV_per_atom": 0, "magnetic_order": "none"}, "notes_on_the_results": {"notes": ["The zone's boundary is listed only where a wave doubles the cell. The softest mode there has 66% of its kinetic energy on Ta and 27% on O, and moves the atoms mostly perpendicular to c."]}, "run_times": {"this_property": ["r²SCAN single point, 13 runs (14 atoms, 128 k-points): 8 to 18 s each on 4 vCPUs (AMD EPYC), summing to 3.3 min.", "r²SCAN single point, 48 runs: from 7 s (28 atoms, 4×4×4 k-mesh) to 24 s (56 atoms, 32 k-points) on 16 vCPUs (AMD EPYC), summing to 11 min.", "r²SCAN DFPT permittivity and Born charges with their ground state (14 atoms, 80 k-points, further k-points of its own for the field's response): 10 s on 16 vCPUs (AMD EPYC).", "phonopy, phonon spectrum and thermal properties from given force constants (14 atoms): 3 s on 4 vCPUs (AMD EPYC).", "phonopy, phonon density of states from given force constants (14 atoms): 2 s on 4 vCPUs (AMD EPYC).", "phonopy, phonon dispersion from given force constants (14 atoms): 2 s on 4 vCPUs (AMD EPYC).", "Together these used 3.3 vCPU-hours."]}}